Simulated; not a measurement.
{"formula": "BaNiN3", "space_group": "C2/m", "property": "Seebeck coefficient against doping and temperature", "of": {"carriers": "holes"}, "method": {"name": "Boltzmann equation at a constant relaxation time, on r²SCAN's bands with spin–orbit coupling", "program": "The DFT code and BoltzTraP2 26.3.1", "known_error": "In our tests on 18 doped crystals with gaps under 1 eV in r²SCAN, it missed 76 measured coefficients by 24 μV/K in the median, and nine in ten by under 100."}, "notes": ["BoltzTraP2 interpolated the bands from 107 k-points that symmetry leaves distinct, and misses further points near the edges by about 1 meV.", "The undoped values hang on the gap, and the coefficient above all on the assumption that electrons and holes have the same relaxation time. At 300 K they hold only for a perfect crystal, since a real one's defects can outnumber so few carriers. At 300 K the coefficient can be tens of μV/K off, since the sums count no state over 18 kT from the Fermi level.", "Each mass is that of one parabolic band with as many holes and the same conductivity or Seebeck coefficient. Those are of the holes alone, and count the undoped crystal's own among them.", "While one sign of carrier conducts, the coefficient depends on how the relaxation time changes with energy, and not on its length. The second set of values has scattering in proportion to the density of states, which in doped crystals missed measurements by more, nearly always falling short, and sometimes had the wrong sign.", "Doping only moves the Fermi level in the static crystal's bands, which is crude at 10²¹ per cm³. Phonon drag and polarons are left out, and whether the crystal can be so doped or so heated isn't calculated."], "caution": "Some of these results are doubtful; see the notes after them.", "structure": {"cell": {"a": 11.519, "b": 4.411, "c": 7.71, "beta": 101.69}, "sites": [["Ba", "4i", 0.1726, 0, 0.2976], ["Ni", "4i", 0.4647, 0, 0.3572], ["N", "4i", 0.3549, 0, 0.9935], ["N", "4i", 0.3755, 0, 0.5303], ["N", "4i", 0.4014, 0, 0.1404]], "relaxed_in": "r²SCAN", "starting_structure": "a calculated one from the Alexandria database"}, "values": {"net_doping_per_cm3": [1e+18, 1e+19, 1e+20, 1e+21], "seebeck_coefficient_microvolt_per_K": {"300 K": [787, 588, 389, 186], "600 K": [-52, 293, 404, 207], "900 K": [-53, -26, 194, 221]}, "seebeck_coefficient_with_scattering_by_density_of_states_microvolt_per_K": {"300 K": [810, 612, 414, 216], "600 K": [-218, 158, 441, 252], "900 K": [-115, -89, 160, 268]}, "seebeck_coefficient_by_axis_microvolt_per_K": {"best conducting": {"300 K": [779, 581, 382, 177], "600 K": [-416, 506, 398, 195], "900 K": [-285, -272, 336, 202]}, "second": {"300 K": [851, 653, 454, 250], "600 K": [384, -109, 428, 249], "900 K": [258, 274, -69, 226]}, "third": {"300 K": [782, 584, 385, 182], "600 K": [-350, -57, 422, 249], "900 K": [-137, -115, 155, 398]}}, "conductivity_over_relaxation_time_1e18_per_ohm_m_s": {"300 K": [0.0035, 0.035, 0.34, 3.2], "600 K": [0.035, 0.041, 0.25, 2.3], "900 K": [0.29, 0.28, 0.33, 1.9]}, "conductivity_over_relaxation_time_by_axis_1e18_per_ohm_m_s": {"best conducting": {"300 K": [0.0089, 0.089, 0.88, 8.2], "600 K": [0.047, 0.079, 0.59, 5.5], "900 K": [0.42, 0.4, 0.6, 4.1]}, "second": {"300 K": [0.0011, 0.011, 0.11, 1.1], "600 K": [0.046, 0.035, 0.12, 1.2], "900 K": [0.34, 0.36, 0.31, 1.2]}, "third": {"300 K": [0.00041, 0.0041, 0.041, 0.38], "600 K": [0.011, 0.0082, 0.031, 0.29], "900 K": [0.091, 0.088, 0.082, 0.4]}}, "undoped_seebeck_coefficient_microvolt_per_K": {"300 K": -160, "600 K": -98, "900 K": -56}, "undoped_seebeck_coefficient_with_scattering_by_density_of_states_microvolt_per_K": {"300 K": -640, "600 K": -256, "900 K": -118}, "undoped_seebeck_coefficient_by_axis_microvolt_per_K": {"best conducting": {"300 K": 638, "600 K": -437, "900 K": -287}, "second": {"300 K": -895, "600 K": 353, "900 K": 257}, "third": {"300 K": -771, "600 K": -369, "900 K": -139}}, "undoped_conductivity_over_relaxation_time_1e18_per_ohm_m_s": {"300 K": 6.1e-05, "600 K": 0.035, "900 K": 0.29}, "undoped_conductivity_over_relaxation_time_by_axis_1e18_per_ohm_m_s": {"best conducting": {"300 K": 8.6e-05, "600 K": 0.05, "900 K": 0.43}, "second": {"300 K": 7.5e-05, "600 K": 0.044, "900 K": 0.34}, "third": {"300 K": 2.2e-05, "600 K": 0.011, "900 K": 0.092}}, "undoped_carriers_of_each_sign_per_cm3": {"300 K": 7200000000000000.0, "600 K": 5.7e+18, "900 K": 5.9e+19}, "fermi_level_below_the_valence_band_top_eV": {"300 K": [-0.2, -0.14, -0.08, -0.01], "600 K": [-0.33, -0.29, -0.18, -0.06], "900 K": [-0.34, -0.33, -0.28, -0.11]}, "conductivity_mass_in_electron_masses": {"300 K": [8.2, 8.2, 8.2, 8.7], "600 K": [11, 11, 11, 12], "900 K": [14, 14, 14, 15]}, "seebeck_mass_in_electron_masses": {"300 K": [9.7, 9.7, 9.6, 8.5], "600 K": [5.7, 5.7, 5.7, 5.1], "900 K": [4.3, 4.3, 4.3, 4.0]}, "highest_power_factor_over_relaxation_time_1e10_W_per_m_K2_s": {"300 K": 11, "600 K": 10, "900 K": 9.2}, "doping_at_that_power_factor_per_cm3": {"300 K": 9e+20, "600 K": 1e+21, "900 K": 1e+21}, "seebeck_coefficient_at_that_power_factor_microvolt_per_K": {"300 K": 193, "600 K": 207, "900 K": 221}, "gap_of_these_bands_eV": 0.61}, "ground_state": {"method": "r²SCAN", "program": "dft", "energy_above_hull_meV_per_atom": 55, "magnetic_order": "none"}, "notes_on_the_results": {"notes": ["The undoped crystal's own electrons and holes change the coefficient by 10 μV/K or more up to 10¹⁹ per cm³ at 600 K and up to 10²⁰ at 900 K, and the second set's often at heavier doping and lower temperature too. Those values, of which some even have their sign reversed, hang on the gap, and on giving electrons and holes the same relaxation time. r²SCAN usually makes a gap too narrow. HSE06 gives these bands a gap of 1.66 eV.", "The holes are so heavy that they may hop rather than move in bands, which the calculation assumes.", "The bands have a gap of 0.61 eV, against a gap of 0.61 eV without spin–orbit coupling.", "Within 0.3 eV of their top, the valence bands have maxima at the zone-boundary point k = (1, 0, −0.5) (one valley). Here k is in the reciprocal axes of the conventional cell. Valleys with a barrier of under 15 meV between them count as one.", "The values without an axis are for grains of all orientations side by side. In so low a symmetry the axes are the conductivity's principal ones, which are found anew at each doping and temperature. It can conduct under 5% as well along the third as it does at best, so the coefficient there is of little use, and a few carriers of the other sign can set it.", "The highest power factor is sought among the dopings of 10¹⁷ to 10²¹ per cm³ that give the coefficient the carriers' own sign, and leave the Fermi level within 0.5 eV of the gap. At 600 and 900 K it is still rising at one of those limits.", "The remaining notes are on the crystal's structure and ground state.", "At its size, the gap in r²SCAN is typically 20 to 40% too narrow, by our tests, and can be under half the real one."]}, "run_times": {"this_property": ["r²SCAN+SOC single point with band energies, 2 runs (10 atoms, 108 k-points): 22 s (bands at 58 k-points) and 35 s (bands at 85 k-points) on 16 vCPUs (Intel Xeon).", "BoltzTraP2, band interpolation and Boltzmann transport (10 atoms, 6 bands, 107 irreducible k-points): 5 s on 4 vCPUs (AMD EPYC).", "BoltzTraP2, band interpolation and search for valleys (10 atoms, 6 bands, 107 irreducible k-points): 3 s on 4 vCPUs (AMD EPYC).", "Together these used 16 vCPU-minutes."]}}